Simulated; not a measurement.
{"formula": "Ba3Sc2AmO9", "space_group": "P-3m1", "property": "refractive index and optical absorption", "method": {"name": "r²SCAN by independent particles, moved to HSE06's gap, without excitons, local fields, phonons or spin–orbit coupling", "program": "dft", "known_error": "We have no test on magnets, and in our tests on 54 other crystals with direct gaps over 1.2 eV, it missed the refractive index measured below the gap by 3% on average."}, "notes": ["Spin–orbit coupling, which is left out, splits a partly filled f shell, and may change the gap and this spectrum markedly.", "The onsets share the error of HSE06's gap. We have no test on such magnets, and in our tests on four magnetic dioxides of actinides HSE06 missed the measured gap by 0.3 eV on average.", "The remaining notes are on the crystal's structure and ground state.", "Nearly all the compounds of Am from which the hull is built are copies of like elements' compounds, so a missing competing phase is likelier than usual.", "A partly filled 5f shell has several states in r²SCAN, and a calculation can end in one that is up to 0.1 eV per atom above the lowest, with another gap and another ranking of the magnetic orders. In our tests against measurement, r²SCAN bound trivalent americium too weakly, by about 0.8 eV for each Am atom, and tetravalent by 0.4. So it can make americium divalent where it really isn't.", "r²SCAN puts the filled 5f levels of americium too high and the empty ones too low, so the real gap may be much wider than r²SCAN's, as it was by 1.5 to 2 eV in our tests of three dioxides.", "The ground state's two gaps alone don't show whether spin–orbit coupling has inverted the bands.", "r²SCAN can choose the wrong magnetic order, or give one to a crystal that really has none."], "caution": "Some of these results are doubtful; see the notes after them.", "structure": {"cell": {"a": 5.919, "c": 7.295}, "sites": [["Ba", "1a", 0, 0, 0], ["Ba", "2d", "1/3", "2/3", 0.3199], ["Sc", "2d", "1/3", "2/3", 0.8489], ["Am", "1b", 0, 0, 0.5], ["O", "3e", 0.5, 0, 0], ["O", "6i", 0.1642, 0.8358, 0.6629]], "relaxed_in": "r²SCAN", "starting_structure": "a guess, made by putting other elements into another crystal's structure, with its cell estimated from like compounds, by learned potentials and a fit to DFT's volumes"}, "values": {"refractive_index_at_long_wavelengths": 2.19, "electronic_permittivity": 4.8, "refractive_index_at_589_nm": 2.34, "refractive_index_at_589_nm_by_polarisation": {"across c": 2.34, "along c": 2.33}, "birefringence_at_long_wavelengths": 0.053, "birefringence_at_589_nm": 0.203, "abbe_number": null, "onset_of_direct_absorption_at_1_per_μm_eV": 1.97, "onset_above_band_gap_eV": 0.27, "onset_of_direct_absorption_at_10_per_μm_eV": 2.61, "direct_absorption_at_589_nm_per_μm": 3.3, "efficiency_of_an_ideal_solar_cell_0.5_μm_thick_by_direct_absorption_percent": 22.3}, "ground_state": {"method": "r²SCAN", "program": "dft", "energy_above_hull_meV_per_atom": 0, "magnetic_order": "antiferromagnetic", "kind_of_order_is_decided_in_this_method": false}, "notes_on_the_results": {"notes": ["Every transition is moved up by 1.27 eV, which makes the least direct gap 1.71 eV, as in HSE06. That is also its band gap, to within 0.02 eV.", "The transition across r²SCAN's least direct gap is forbidden or nearly so: its Kane energy 2|p|²/m is under 0.01 eV. No transition at that point up to 3.0 eV higher has a mean Kane energy of 1 eV.", "Some polarisation reaches 1 per μm at 1.72 eV, and at 2.06 eV all of them do, a spread of 0.33 eV. By axis, it is first reached at 1.74 eV across c and 1.93 eV along c. In between, the strongest absorption falls back to 0.72 per μm, at 1.81 eV.", "Up to 9 eV, the mean ε₂, smoothed by 0.1 eV, has 5 peaks, of which the lowest in energy and the most prominent are 1.5 at 2.7 eV, 2.7 at 4.2 eV, 4.2 at 6.4 eV and 5.1 at 8.1 eV.", "Light of 589 nm lies above the direct gap, so the index there is the real part of a complex one, which we haven't tested and which can change fast with the wavelength. The mean index rises by 0.2036 from 656 to 486 nm, for an Abbe number of 6.5, which doesn't count, since the crystal absorbs at or near those wavelengths.", "Sunlight (AM1.5G) offers 22.6 mA/cm² above the band gap of 1.70 eV, of which a film 500 nm thick on a mirror, with no reflection at its front, absorbs 17.4. With only the radiative loss of a perfect absorber with that gap, a film's efficiency would be 22.3%. That is as uncertain as the absorption near the edge.", "The shift exceeds the gap that it corrects, so the strength of the absorption near the edge is uncertain. Where that absorption is strong, the index is uncertain too, even at long wavelengths. In a magnet one shift for all transitions is crude, and those within an ion's own shell, which colour many such crystals, are missing. Its magnetic order, with its orbitals, has less symmetry than the given structure, and so adds to any difference between polarisations. Domains, or warmth, would average that part out. With Am, spin–orbit coupling could lower the edge by anything from almost nothing to about 1.2 eV, and no value from this spectrum is corrected for that. If p, d or f levels of Am form a band edge, spin–orbit coupling mixes them, which can brighten a weak or forbidden transition, though not one that parity forbids, and can shrink the spread between polarisations. r²SCAN misplaces the f levels of Am, so the transitions from or to them are unreliable.", "The order of its spins splits polarisations that the given structure makes alike, so the spread of the onsets is unsure, and the birefringence may owe something to that order.", "The remaining notes are on the crystal's structure and ground state.", "The ground state's moments on americium are the spins alone, without the orbital moments that spin–orbit coupling brings. The real moments on americium, and their order, may be quite different, or they may vanish.", "The magnetic order is undecided, since the states that were compared may fill their orbitals differently.", "In its magnetic order, a distortion shifts atoms by up to 0.05 Å, which is averaged out in the structure that is given."]}, "run_times": {"this_property": ["HSE06 single point with band energies (30 atoms, 24 k-points, bands at 3 k-points, spin-polarised): 18 min on 16 vCPUs (Intel Xeon).", "PBEsol+U single point, 4 runs (30 atoms, 9 k-points, spin-polarised): 24 to 32 s each on 4 vCPUs (Intel Xeon), summing to 1.9 min.", "PBEsol+U search for the lowest filling of the orbitals (30 atoms, 9 k-points, spin-polarised, light settings): 5.1 min on 4 vCPUs (Intel Xeon).", "HSE06 single point (30 atoms, 24 k-points, spin-polarised): 11 min on 16 vCPUs (AMD EPYC).", "r²SCAN single point with independent-particle optics, 2 runs (30 atoms, 108 k-points, spin-polarised): 2.7 min (1 k-point for the optics, 109 empty bands) and 67 min (167 empty bands, k·p interpolation between the k-points) on 16 vCPUs (Intel Xeon).", "Together these used 27 vCPU-hours."]}}